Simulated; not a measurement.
{"film": "amorphous In–Zn oxide (In:Zn = 1:1)", "defect": "an oxygen vacancy", "method": "Plane-wave PAW DFT in VASP 6.6.1, with the potentials In_d, Ga_d_GW, Zn, O and H, at 450 eV, in a periodic amorphous cell of about 72 metal atoms, made self-consistent at the one k-point (¼, ¼, ¼). Each run begins with a rough one in PBEsol, which in a charged cell gives a BRMIX warning, as it starts from neutral atoms. Every run is a single point at a structure that r²SCAN relaxed in our DFT code, in a cell that a learned potential had quenched. A defect's structure is a minimum from a search about one site. It needn't be the lowest there, nor its charge the stable one. The cell has one defect for about 100 O, and a uniform background cancels any charge. Its O are matched to the perfect film's by the least movement, which also names any vacant site, and a distance from the defect is from the nearest of that site and its H. r²SCAN and LAK are meta-GGAs, and HSE06 is a screened hybrid. A shift is a core electron's binding energy, as XPS sees it, less its element's mean in the perfect cell. An initial-state shift has no hole, and is that of the depth of r²SCAN's 1s level, for the metals too. A shift with the hole comes from the cost in total energy of taking an electron from one atom's O 1s, In 3d, Ga 2p or Zn 2p shell and out of the cell, while the valence electrons relax, without spin, and the atoms and the other core electrons are held. That cost less the 1s level's depth is set against its mean over eight O, or two atoms of that metal, drawn at random from the perfect cell, and the difference is added to the initial-state shift. A defect's cell is aligned with the perfect one on the levels of the half of the atoms that lie furthest from the defect. The atoms described are any hydroxyl's O, the nearest metal to any H on metal and, where electrons are trapped, the nearby metal or pair of metals whose spheres gain most s electrons in r²SCAN. Beside an H, those must also match the metals that hold the electrons in our DFT code. If that leaves no O or no metal, the most changed one is added, which is that within 4 Å whose 1s level the defect moves most, up or down. In, Ga and Zn count as bonded to O within 2.65, 2.35 and 2.5 Å, and to H within 2.45, 2.2 and 2.25, and H to O within 1.3.", "film's_making": "The film is modelled by 7 cubic, periodic and stoichiometric cells of 162 atoms, with no surface and no hydrogen of their own. A learned potential cooled each from a melt, at 10 K/ps from 1,900 to 700 K, at no pressure. 5 more of this film's cells were dropped for beginning to crystallise. r²SCAN relaxed the cells to zero pressure, though a cube keeps a shear stress of about 1 GPa, and aged them: it put a vacancy (neutral, and +2) or a proton at each O, or a hydride beside each metal atom, relaxed, undid that and relaxed again, and kept any form that was over 0.04 eV lower with no O–O or metal–metal bond. A wider search can still find lower ones. A sputtered or ALD film isn't made so, and its structure may differ.", "known_errors": "An initial-state shift can have the wrong sign beside a defect: in our first 450 or so defects, r²SCAN's hole added 0.4 to 1.0 eV at a hydroxyl, and took 0.3 to 1.0 eV from a metal with trapped electrons, 0.2 ± 0.1 from a hydride's metal and 0.1 ± 0.2 from an O beside a vacancy. Beside a charged defect that was alone, with no free carriers, the shifts would be roughly 0.2 eV higher for each positive charge and lower for each negative one, which can be 100% of them, and that isn't added. The few drawn atoms leave the zero of the shifts with a hole unsure by about 0.04 eV, or 8% of a shift of 0.5 eV. In five defects' cells, a cutoff of 600 eV or four k-points moved r²SCAN's shifts by at most 0.01 eV, or 2% of their mean size. Between gases, such shifts were within about 5% of those of PySCF with all electrons, though each metal had only two or three gases. No larger cell was tried, and no second code has repeated a film.", "lab_check": "Against hydroxyls' measured O 1s shifts in eight crystalline hydroxides and oxyhydroxides, r²SCAN's were 14% (0.16 eV) off on average, mostly too small, which passes our bar of 25%. LAK's and HSE06's were 12% off. In amorphous InGaZnO₄, ZnGa₂O₄ and ZnAl₂O₄, seven separations of O 1s from a metal's line, less the same in that metal's own oxide, were 92% (0.23 eV) off in r²SCAN, which misses that bar, though the sources themselves scatter by 0.1 to 0.3 eV. The shifts of metal–metal bonds in GaSe and InSe had the right sign and were 33% too small, but are too few for a test. No shift at a vacancy or a hydride was checked.", "series": "XPS shifts: oxygen vacancies in amorphous In–Zn oxide (In:Zn = 1:1)", "cell": {"name": "cell 4, site 109", "atoms_with_no_defect": "In36 Zn36 O90", "side_Å": 12.76, "film's_density_g/cm³": 6.32}, "charge": "0", "metals_about_the_vacant_site_in_the_perfect_film": "In4", "atoms_within_4_Å_of_the_defect_or_described_below,_by_their_numbers_in_this_cell,_xyz_in_Å": "the vacant site: 0.00 0.00 0.00; In 32: 1.47 -0.78 0.17; In 20: 0.15 2.14 -0.17; In 2: -0.82 -0.22 2.13; O 126: -2.27 -0.86 0.82; O 121: -1.76 1.55 -1.06; In 3: -2.14 -0.48 -1.46; O 156: 0.03 1.70 2.09; O 88: -0.50 -0.19 -2.82; O 82: 2.24 -0.77 -1.79; Zn 71: 1.24 0.65 -2.80; O 147: 2.78 0.36 1.64; O 97: 0.26 -1.98 2.76; O 86: 0.65 2.57 -2.33; O 145: -2.30 -2.54 -1.21; O 89: 2.46 -2.41 1.37; O 110: 1.86 3.23 0.56; O 154: 0.96 -3.64 -0.63; Zn 42: 1.90 1.69 3.06", "about_this_form": ["In r²SCAN this form's highest filled level lies 0.3 to 0.7 eV under the conduction edge. ", "The film doesn't go back once this defect is undone, so its changes include a lasting rearrangement."], "atoms": [{"line": "O 1s of atom 154", "is": "the most changed O within 4 Å", "neighbours_(and_how_many_O_each_metal_has)": "Zn at 1.85 Å (4 O), In at 2.13 Å (6 O), In at 2.19 Å (6 O)", "from_the_defect_Å": 3.82, "in_the_perfect_film": "Zn at 1.90 Å (4 O), In at 2.23 Å (6 O), In at 2.31 Å (5 O), In at 2.32 Å (6 O)", "moved_from_there_Å": 0.29, "initial-state_shift_in_r²SCAN_eV": -0.49, "of_which_the_change_from_the_perfect_film_eV": -0.55, "shift_with_the_hole_eV": {"r²SCAN": -0.52, "LAK": -0.52, "HSE06": -0.54}}, {"line": "In 3d of atom 32", "is": "a metal with a share of the trapped electrons", "neighbours": "O at 2.11, 2.26 and 2.28 Å; nearest metal In at 3.06 Å", "from_the_defect_Å": 1.67, "in_the_perfect_film": "O at 2.06, 2.09, 2.18, 2.30 and 2.31 Å; nearest metal Zn at 2.93 Å", "moved_from_there_Å": 0.52, "s_electrons_gained_in_r²SCAN": 0.2, "initial-state_shift_in_r²SCAN_eV": 0.64, "of_which_the_change_from_the_perfect_film_eV": -0.02, "shift_with_the_hole_eV": {"r²SCAN": -0.07, "LAK": -0.04, "HSE06": -0.12}}], "other_atoms_within_4_Å": {"columns": "the atom (and its neighbours), its distance from the defect in Å, its initial-state shift in r²SCAN, and the change in that from the perfect film, in eV", "rows": ["In 20 (5 O) 2.16 0.20 -0.06", "In 2 (4 O, was 5 O) 2.29 0.56 0.22", "O 126 (In3Zn) 2.56 0.30 0.19", "O 121 (In3) 2.57 -0.31 -0.07", "In 3 (6 O) 2.64 -0.08 -0.04", "O 156 (In2Zn2) 2.69 0.51 0.09", "O 88 (In2Zn) 2.87 -0.59 -0.11", "O 82 (InZn3) 2.97 0.04 -0.07", "Zn 71 (4 O) 3.13 -0.04 0.02", "O 147 (In3Zn2) 3.25 -0.11 -0.16", "O 97 (In3Zn) 3.41 0.11 -0.14", "O 86 (In3Zn) 3.53 0.02 -0.27", "O 145 (In3Zn) 3.63 0.07 -0.06", "O 89 (In3Zn) 3.71 0.34 -0.16", "O 110 (In3) 3.77 -0.19 -0.14", "Zn 42 (4 O) 3.98 0.25 -0.09"]}, "initial-state_shifts_in_r²SCAN_of_the_cell's_89_O": {"mean_change_from_the_perfect_film_of_the_12_within_4_Å_eV": -0.12, "greatest_eV": {"here": 0.6, "at_the_same_sites_in_the_perfect_film": 0.66}, "number_over_+0.8_eV": {"here": 0, "at_the_same_sites_in_the_perfect_film": 0}}, "mean_seconds_for_one_hole_on_16_vCPUs,_with_the_last_two_starting_from_r²SCAN's_orbitals": {"the start in PBEsol": 228, "r²SCAN": 694, "LAK": 741, "HSE06": 2602}, "run_times": ["r²SCAN ground state, with core levels and field gradients, in VASP, 2 runs (161 to 162 atoms): 439 to 468 s each on 16 vCPUs (Intel Xeon).", "single points with a core hole in r²SCAN, then LAK, then HSE06, in VASP, 2 runs (161 atoms): 3,955 to 4,576 s each on 16 vCPUs (AMD EPYC, Intel Xeon).", "LAK ground state, with core levels and field gradients, in VASP (161 atoms): 545 s on 16 vCPUs (Intel Xeon).", "HSE06 ground state, with core levels and field gradients, in VASP (161 atoms): 2,479 s on 16 vCPUs (AMD EPYC)."]}